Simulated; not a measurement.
{"formula": "NiCu7", "space_group": "Fm-3m", "property": "dilute substitutional solute", "of": {"solute": "Mn"}, "method": {"name": "r²SCAN supercell, relaxed in a fixed cell and corrected for its strain", "program": "dft", "known_error": "In pure non-magnetic metals, plain r²SCAN missed 22 measured heats of solution by 0.13 eV on average and up to 0.5, 32 changes of volume by 0.6 Å³ and up to 3.8, with transition metals' the worst, and 18 bindings with a vacancy by 0.07 eV and up to 0.2, and all three heats at saturation were 0.3 to 0.7 eV too high; no compound was checked."}, "notes": ["One atom of Mn took the place of one of Cu or Ni in a supercell of 64 atoms that repeats every 10.1 Å, and the atoms were relaxed in the fixed cell. Each of three unlike sites was calculated.", "An element's sites are numbered in the order in which the structure lists them."], "structure": {"cell": {"a": 7.119}, "sites": [["Ni", "4a", 0, 0, 0], ["Cu", "4b", 0.5, 0.5, 0.5], ["Cu", "24d", 0, 0.25, 0.25]], "relaxed_in": "r²SCAN", "starting_structure": "a calculated one from the Alexandria database"}, "values": {"replaces": "Cu", "site": ["Cu", "24d", 0, 0.25, 0.25], "heat_of_solution_from_its_element_eV": -0.2, "chemical_potential_of_the_replaced_atom_for_that_heat_from_its_element_eV": 0.0, "heat_of_solution_at_saturation_eV": 0.61, "change_of_volume_Å3_per_solute_atom": 3.0, "solute_moment_μB": 3.8}, "ground_state": {"method": "r²SCAN", "program": "dft", "energy_above_hull_meV_per_atom": 6, "magnetic_order": "none"}, "notes_on_the_results": {"notes": ["Its heat of solution on Cu2 is −0.20 eV, counted from antiferromagnetic δ-Mn (space group Im-3m, lower in r²SCAN than its usual form), so dissolving it gives off heat. That is for the growth of the host that favours the solute most, with a chemical potential, counted from the element at 0 K, of 0.00 eV for Cu, in equilibrium with elemental Cu. The heat would be 0.01 eV on Ni and 0.10 eV on Cu1, in the growth that favours each. At saturation the heat on Cu2 is 0.61 eV, with chemical potentials, counted from the elements at 0 K, of −0.81 eV for Mn and 0.00 eV for Cu, in equilibrium with elemental Cu, elemental Ni and solid MnNi₃ from the Materials Project. The higher the heat at saturation, the less dissolves.", "With the Mn on Cu2, relaxing moves the nearest atoms: 2 Ni by 0.01 Å inwards; 10 Cu by 0.03 Å outwards. The Mn stays on the site, and as nearest neighbours has 2 Ni at 2.51 Å and 10 Cu at 2.55 Å. By the cell's stress and the host's bulk modulus, each atom of Mn would swell the crystal by 3.0 Å³, or 27% of a mean atom's volume. The Mn has a moment of 3.78 μB. A real solute's may fluctuate or be screened, which this calculation can't show, and its size and heat depend on it. The cell has a net moment of 4.61 μB, along the solute's. The host's largest moments, up to 0.17 μB, are on 2 Ni at 2.5 Å from the solute's site.", "On Ni the Mn would change the volume by +4.7 Å³, has a moment of 3.85 μB, and has 12 Cu at 2.55 Å. On Cu1 it would change the volume by +3.6 Å³, has a moment of 3.91 μB, and has 12 Cu at 2.54 Å.", "No site between the atoms was calculated. Each cell was relaxed again after the Mn had been pushed 0.3 Å off its place, so that no symmetry could hold it. That gained no more than 0.02 eV. A lower form may still have been missed. Zero-point motion and the entropy of vibrations are left out."]}, "run_times": {"this_property": ["Choice of a supercell: 3 s on 16 vCPUs (AMD EPYC).", "r²SCAN single point (8 atoms, 12×12×12 k-mesh): 12 s on 4 vCPUs (Intel Xeon 6975P-C).", "r²SCAN single point, 2 runs (8 atoms, 12×12×12 k-mesh): 10 s each on 4 vCPUs (AMD EPYC).", "r²SCAN single point, 6 runs (64 atoms, spin-polarised): from 29 s (3×3×3 k-mesh) to 4.5 min (6×6×6 k-mesh) on 16 vCPUs (AMD EPYC), summing to 11 min.", "r²SCAN relaxation in a fixed cell, 12 runs (64 atoms, 3×3×3 k-mesh): from 14 s (4 steps) to 5.5 min (spin-polarised, 4 steps) on 16 vCPUs (AMD EPYC), summing to 20 min.", "Together these used 8.2 vCPU-hours.", "Its runs, timed or not, include those on the perfect crystal, but not any shared ones behind its elements' energies and its competing phases."]}}